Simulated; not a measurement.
{"formula": "Er3Ga5O12", "space_group": "Ia-3d", "property": "relaxed structure and formation energy", "method": {"name": "r²SCAN", "program": "our DFT code", "known_error": "On compounds of trivalent lanthanides with 4f in the core in our tests, it missed measured volumes by 1.5% and five formation enthalpies by 0.1 eV per atom on average. Its competing phases and elements may have used any of our builds. Put on one zero, their energies agreed within 0.13 meV per atom in nine of ten, but about one magnetic run in fifty ended in another state."}, "notes": ["A learned potential took the relaxation's first steps, and DFT finished it. No distortion of lower symmetry was looked for, except any that an order of spins or orbitals brings, so the crystal may be unstable against one.", "The hull is built from a list of measured and predicted phases of these elements, in the same method. Most of those were relaxed by a learned potential and then loosely by DFT, which in a few left the potential's cell as it was.", "A label such as Ga1 counts that element's sites, in the structure's order.", "Our list of phases has no other structure of this formula, so none was compared.", "Er is calculated as trivalent, with its 4f electrons held in the core, so their moment and levels are left out. Its PAW file is pslibrary's, regenerated with an added f projector that was set by agreement with VASP.", "Holding 4f in the core leaves false steps in formation energy from one lanthanide to the next. In our tests against measurement, and relative to La₂O₃, the sesquioxides in plain r²SCAN are bound too weakly by 0.4 eV for each Pr, 0.25 for Nd and 0.1 for Sm, and too strongly by up to 0.1 for Tb to Er and 0.2 for Tm. Gd's and Lu's, with 4f in the valence, are 0.15 and 0.2 too weak on that scale. The steps are smaller in alloys. The energy above the hull mostly cancels these steps. A frozen 4f shell overstates the lanthanides' contraction. In our r²SCAN tests against measured cells, insulators' volumes were typically 2% too large with Pr or Nd and 1 to 2% too small with Dy to Tm, against 0.5% too large with Y, La or Lu.", "The gap in r²SCAN is usually too narrow, but the 4f levels that are left out, above all Pr's and Tb's, can really lie inside a wide gap, and make the real one narrower still."], "values": {"formation_energy_eV_per_atom": -2.852, "energy_above_hull_meV_per_atom": 0, "band_gap_eV": 4.24, "gap_is_direct": true, "least_direct_gap_eV": 4.24, "density_g_per_cm3": 7.62, "volume_Å3_per_atom": 11.36, "magnetic_order_without_4f_moments": "none", "dimensions_of_bonding": 3, "is_polar": false, "nearest_neighbours_Å": {"Ga–O": 1.84, "Er–O": 2.32}, "neighbours": {"Er": "8 O (4 at 2.32 and 4 at 2.40 Å)", "Ga1": "6 O at 1.99 Å [GaO₆ octahedron, angles 84 to 96°]", "Ga2": "4 O at 1.84 Å [GaO₄ tetrahedron, angles 99 to 115°]", "O": "2 Ga at 1.84 and 1.99 Å (126° apart) and 2 Er at 2.32 and 2.40 Å"}, "shortest_distances_of_other_pairs_Å": {"Er–Ga": 3.05, "Ga–Ga": 3.41, "Er–Er": 3.74}, "lowest_mixture_of_other_formulas": [{"formula": "ErGaO3", "space_group": "P6_3cm", "share_of_atoms": 0.75, "formation_energy_eV_per_atom": -3.054, "structure_is_from": "the Materials Project"}, {"formula": "Ga2O3", "space_group": "C2/m", "share_of_atoms": 0.25, "formation_energy_eV_per_atom": -2.087, "structure_is_from": "the Materials Project"}], "energy_above_that_mixture_meV_per_atom": -40}, "measured": ["Measured at an unlisted temperature: a = 12.254 Å (Izvestiya Akademii Nauk SSSR, Neorganicheskie Materialy 9, 809, 1973; COD 1525941). The relaxed volume is 1.2% smaller. In the measured cell, the relaxed fractional coordinates put every atom within 0.02 Å of its measured place.", "Measured: density 7.49 g/cm³ (garnet).", "Measured: volume 11.50 Å³/atom (diffraction)."], "structure": {"cell": {"a": 12.203}, "sites": [["Er", "24c", 0.125, 0, 0.25], ["Ga", "16a", 0, 0, 0], ["Ga", "24d", 0.375, 0, 0.25], ["O", "96h", 0.0269, 0.0565, 0.6503]], "relaxed_in": "r²SCAN", "before_relaxation": {"source": "a measured one from the Crystallography Open Database", "space_group": "Ia-3d", "cell": {"a": 12.254}, "sites": [["Er", "24c", 0.125, 0, 0.25], ["Ga", "16a", 0, 0, 0], ["Ga", "24d", 0.375, 0, 0.25], ["O", "96h", 0.0266, 0.0567, 0.6511]]}}, "notes_on_the_results": {"notes": ["Through its 8 O, Er shares edges with 4 Er and 6 Ga, and corners with 4 Ga. Through its 6 O, Ga1 shares edges with 6 Er, and corners with 6 Ga (Ga–O–Ga 126°). Through its 4 O, Ga2 shares edges with 2 Er, and corners with 4 Er and 4 Ga (Ga–O–Ga 126°).", "The formation energy is relative to hcp Er (taken without spin, though weak 5d moments would lower that metal by about 20 meV per atom in r²SCAN with 4f frozen), α-Ga and O₂ molecules.", "The relaxed crystal is itself among the listed phases, one from the Materials Project, and the Materials Project or the COD lists a sample in its space group.", "No moments survive from a start with parallel spins.", "The band gap is direct, at Γ."]}, "run_times": {"relaxation_and_ground_state": ["The learned potential PET-OMat, first guess at the structure, which DFT may not use (80 atoms): 15 s on 4 vCPUs (Intel Xeon).", "Our DFT code, r²SCAN single point, 2 runs (80 atoms): 20 s (4×4×4 k-mesh) and 21 s (3×3×3 k-mesh, spin-polarised) on 16 vCPUs (AMD EPYC).", "Our DFT code, r²SCAN relaxation (80 atoms, 3×3×3 k-mesh, 5 steps): 12 s on 16 vCPUs (Intel Xeon).", "Our DFT code, r²SCAN single point with band energies, 3 runs (80 atoms, 3×3×3 k-mesh): from 11 s (bands at 2 k-points) to 18 s (bands at 8 k-points) on 16 vCPUs (AMD EPYC), summing to 44 s.", "Together these used 27 vCPU-minutes."]}}